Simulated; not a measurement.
{"formula": "WTe2", "space_group": "R3m", "property": "spin–orbit splittings at the band edges", "method": {"name": "r²SCAN with spin–orbit coupling", "program": "dft", "known_error": "In our tests on 11 semiconductors with no atom heavier than tellurium, r²SCAN's split-off energies were typically 5% under the measured ones (in Carrier and Wei, arXiv:cond-mat/0403409), while its gaps are usually too narrow, and its spin splittings have had only one test against measurement (Sakano et al., arXiv:1205.3005)."}, "notes": ["The bands, and so the gap, were made self-consistent with spin–orbit coupling, with no atom moved.", "Coordinates of k are in the reciprocal axes of the conventional cell.", "The remaining notes are on the crystal's structure and ground state.", "Without spin–orbit coupling, a narrow gap in r²SCAN+rVV10 of a compound of Sb, Te, Hg or Tl can be too wide as well as too narrow.", "With spin–orbit coupling a gap in r²SCAN+rVV10 is usually too narrow, so it needn't be nearer the real one than the gap without."], "caution": "The crystal's structure or ground state is in some doubt; see the notes after the results.", "structure": {"cell": {"a": 3.543, "c": 21.452}, "sites": [["W", "3a", 0, 0, 0], ["Te", "3a", 0, 0, 0.2496], ["Te", "3a", 0, 0, 0.4172]], "relaxed_in": "r²SCAN+rVV10", "starting_structure": "a calculated one from the Open Quantum Materials Database"}, "values": {"r²SCAN_gap_without_the_coupling_eV": 1.08, "r²SCAN_gap_with_the_coupling_eV": 0.79, "valence_top_at": "near k = (0.33, 0.34, 0.37)", "conduction_bottom_at": "near k = (0.21, 0.2, 0.02)", "valence_spin_splitting_meV": 510, "conduction_spin_splitting_meV": 180}, "measured": ["Measured on WTe2 (1T' monolayer, Pmn21): band gap 0.06 eV (monolayer, film, ARPES).", "Measured on Te2W (Pmn21): band gap 0.07 eV (nanostructure, 1 layer, micro-focus laser ARPES at 30-40 K)."], "ground_state": {"method": "r²SCAN+rVV10", "program": "dft", "energy_above_hull_meV_per_atom": 35, "magnetic_order": "none"}, "notes_on_the_results": {"notes": ["Without the coupling, the valence edge at the zone-boundary point k = (0, 0, 1.5) has three levels within 1.09 eV. With it, the second pair of levels there lies 958 meV lower than the first, and the third 1.51 eV lower. The closest fit to one threefold level has a split-off energy of 721 meV. That doesn't count as a value, since levels so far apart may be unrelated, and fit by chance.", "Without the coupling, the conduction edge isn't a threefold level that lies clear of the other bands, so it gets no split-off energy.", "Spins at the valence edge: the band's two branches lie 507 meV apart. The edge is a valley away from the k-points at which time reversal makes them meet, so it has no linear coefficient.", "Spins at the conduction edge: the band's two branches lie 182 meV apart. The edge is a valley away from the k-points at which time reversal makes them meet, so it has no linear coefficient.", "The remaining notes are on the crystal's structure and ground state.", "The crystal lies 35 meV per atom above another structure of this formula, one from the Materials Project in space group Pmn2_1."]}, "run_times": {"this_property": ["r²SCAN single point, 2 runs (3 atoms): 5 s (196 k-points) and 7 s (578 k-points) on 4 vCPUs (AMD EPYC).", "r²SCAN single point with band energies, 2 runs (3 atoms, 196 k-points): 6 s (bands at 36 k-points) and 7 s (bands at 95 k-points) on 4 vCPUs (AMD EPYC).", "r²SCAN+SOC single point with band energies (3 atoms, 196 k-points, with a search for the band edges over many further k-points): 18 s on 4 vCPUs (AMD EPYC).", "Together these used 2.9 vCPU-minutes."]}}